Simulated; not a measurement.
{"formula": "Ag2GaAlTe4", "space_group": "I-4", "property": "piezoelectric response", "method": {"name": "r²SCAN+rVV10, from the Berry phases and stresses of strained cells, the Born charges and the vibrations at Γ, at 0 K, with the response to a field in r²SCAN", "program": "dft", "known_error": "In our tests of r²SCAN on three crystals like wurtzite, d₃₃ was 2 to 20% from the measured one, and a soft crystal's coefficients, or those whose electrons' and atoms' parts largely cancel, can be much further off."}, "notes": ["The coefficients are the independent ones of one domain, in Voigt's notation, with x along a and y in the plane of a and b. e is for a held strain, and d for a free crystal.", "The values leave out spin–orbit coupling.", "The remaining notes are on the crystal's structure and ground state.", "r²SCAN+rVV10 puts Cu's and Ag's filled d levels too high, so such a compound's gap is typically 0.6 to 1.1 eV too narrow, and can close.", "With spin–orbit coupling a gap in r²SCAN+rVV10 is usually too narrow, so it needn't be nearer the real one than the gap without."], "caution": "Some of these results are doubtful; see the notes after them.", "structure": {"cell": {"a": 6.338, "c": 12.03}, "sites": [["Ag", "2a", 0, 0, 0], ["Ag", "2c", 0, 0.5, 0.25], ["Ga", "2b", 0, 0, 0.5], ["Al", "2d", 0, 0.5, 0.75], ["Te", "8g", 0.2304, 0.25, 0.6254]], "relaxed_in": "r²SCAN+rVV10", "starting_structure": "a calculated one from the Open Quantum Materials Database"}, "values": {"largest_longitudinal_e_C_per_m2": 0.07, "largest_longitudinal_d_pC_per_N": 1.6, "largest_shear_d_pC_per_N": 4.6, "size_of_hydrostatic_d_pC_per_N": 0.0, "largest_longitudinal_g_mV_m_per_N": 17.2, "largest_thickness_coupling_k2_percent": 0.1, "largest_shear_thickness_coupling_k2_percent": 0.5, "largest_clamped_film_e31f_C_per_m2": 0.11, "largest_harvesting_figure_GPa": 0.1, "e_C_per_m2": {"e14": 0.11, "e15": 0.01, "e31": 0.01, "e36": -0.02}, "d_pC_per_N": {"d14": 4.6, "d15": 0.6, "d31": 0.3, "d36": -1.0}, "elastic_constants_GPa": {"C11": 65.7, "C12": 41.5, "C13": 43.1, "C33": 61.0, "C44": 23.1, "C66": 23.8, "C16": 0.1}}, "ground_state": {"method": "r²SCAN+rVV10", "program": "dft", "energy_above_hull_meV_per_atom": 1, "magnetic_order": "none"}, "notes_on_the_results": {"notes": ["The longitudinal e is largest in size along (x, y, z) = (0.63, 0.52, 0.58), at +0.07 C/m². Of that, −0.61 comes from the electrons with the atoms held, and +0.68 from the atoms' shifts.", "A plate's most nearly longitudinal thickness vibration has a coupling k² of up to 0.1%, with the plate's normal along (x, y, z) = (0.65, 0.52, 0.56). Along it, the static permittivity with the cell held is 10.6, and the stiffness against stretching is 81 GPa. A shear thickness vibration's k² is up to 0.5%, with the normal along (x, y, z) = (0.75, 0.66, 0.00).", "In a film that its substrate holds in the plane, the transverse coefficient e₃₁,f, which is the charge on its faces for a stretch in the plane, is up to 0.11 C/m² in size, with the film's normal along (x, y, z) = (0.59, 0.42, 0.68). The harvesting figure e₃₁,f²/ε is up to 0.1 GPa, with the normal along (x, y, z) = (0.60, 0.42, 0.68), where the film's relative permittivity is 10.7.", "In size, the largest longitudinal d is 1.6 pC/N, along (x, y, z) = (0.64, 0.51, 0.58). The largest voltage coefficient g of a plate with electrodes on its faces, which is d over the free crystal's permittivity, both along its normal, is 17.2 mV m/N, along (x, y, z) = (0.64, 0.51, 0.58). The largest shear coefficient of any cut is 4.6 pC/N in size, with the field along (x, y, z) = (0.07, 1.00, 0.00), and the shear in the plane normal to the field. The crystal isn't polar, so an equal pressure on all sides gives no polarisation.", "The electrons' and the atoms' parts largely cancel, so e and the figures that follow from it are rough."]}, "run_times": {"this_property": ["r²SCAN+rVV10 finite-difference Γ-point phonons with their ground state (8 atoms, 5×5×5 k-mesh): 7.6 min on 16 vCPUs (Intel Xeon).", "r²SCAN DFPT permittivity and Born charges with their ground state (8 atoms, 5×5×5 k-mesh, 6×6×6 k-mesh for the field's response in a reduced basis): 1.9 min on 16 vCPUs (AMD EPYC).", "r²SCAN+rVV10 single point with Berry-phase polarisation (8 atoms, 6×6×6 k-mesh): 51 s on 4 vCPUs (AMD EPYC).", "r²SCAN+rVV10 single point with Berry-phase polarisation, 4 runs (8 atoms, 6×6×6 k-mesh): 31 to 71 s each on 16 vCPUs (AMD EPYC), summing to 3.4 min.", "Together these used 3.5 vCPU-hours."]}}